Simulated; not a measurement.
{"formula": "NbSiSb", "space_group": "P4/nmm", "property": "relaxed structure and formation energy", "method": {"name": "r²SCAN", "program": "dft", "known_error": "On compounds other than oxides and halides in our tests, it missed measured formation enthalpies by 0.06 eV per atom and volumes by 1.6% on average."}, "notes": ["A learned potential took the relaxation's first steps, and DFT finished it. No distortion of lower symmetry was looked for, except any that an order of spins or orbitals brings, so the crystal may be unstable against one.", "The values with spin–orbit coupling rest on a further run, with no atom moved. All the others leave it out.", "The hull is built from a list of measured and predicted phases of these elements, in the same method. Most of those were relaxed by a learned potential and then loosely by DFT, which in a few left the potential's cell as it was.", "In our tests the cohesive energies of 22 transition metals missed by 0.4 eV per atom on average, and a compound carries its elements' errors in proportion.", "The states at the Fermi level are averaged over about 0.1 eV.", "The formation energy is relative to bcc Nb, diamond Si and rhombohedral Sb.", "Our list of phases has no other structure of this formula, so none was compared."], "values": {"formation_energy_eV_per_atom": -0.462, "energy_above_hull_meV_per_atom": 0, "cohesive_energy_eV_per_atom": 5.01, "band_gap_eV": 0.0, "states_at_fermi_level_per_eV_per_atom": 0.16, "unenhanced_sommerfeld_coefficient_mJ_per_K2_per_mol_of_atoms": 0.37, "density_g_per_cm3": 7.35, "volume_Å3_per_atom": 18.29, "magnetic_order": "none", "formation_energy_with_spin_orbit_eV_per_atom": -0.462, "band_gap_with_spin_orbit_eV": 0.0, "states_at_fermi_level_with_spin_orbit_per_eV_per_atom": 0.15, "dimensions_of_bonding": 3, "is_polar": false, "nearest_neighbours_Å": {"Si–Si": 2.58, "Nb–Si": 2.68, "Nb–Sb": 2.84}, "neighbours": {"Nb": "4 Si at 2.68 Å and 5 Sb (4 at 2.84 and 1 at 3.10 Å)", "Si": "4 Si at 2.58 Å and 4 Nb at 2.68 Å", "Sb": "5 Nb (4 at 2.84 and 1 at 3.10 Å) and 4 Sb at 3.22 Å"}, "shortest_distances_of_other_pairs_Å": {"Si–Sb": 3.64, "Nb–Nb": 3.66}, "lowest_mixture_of_other_formulas": [{"formula": "Nb5Si3", "space_group": "I4/mcm", "share_of_atoms": 0.381, "formation_energy_eV_per_atom": -0.738, "structure_is_from": "the Materials Project"}, {"formula": "Sb", "share_of_atoms": 0.333}, {"formula": "NbSi2", "space_group": "P6_422", "share_of_atoms": 0.286, "formation_energy_eV_per_atom": -0.535, "structure_is_from": "the Materials Project"}], "energy_above_that_mixture_meV_per_atom": -28}, "structure": {"origin_choice": 2, "cell": {"a": 3.655, "c": 8.214}, "sites": [["Nb", "2c", 0.25, 0.25, 0.2391], ["Si", "2a", 0.75, 0.25, 0], ["Sb", "2c", 0.25, 0.25, 0.6164]], "relaxed_in": "r²SCAN", "before_relaxation": {"source": "a calculated one from the Materials Cloud three-dimensional crystals database, as copied in the data set Massive Atomic Diversity", "space_group": "P4/nmm", "origin_choice": 2, "cell": {"a": 3.627, "c": 8.158}, "sites": [["Nb", "2c", 0.25, 0.25, 0.2395], ["Si", "2a", 0.75, 0.25, 0], ["Sb", "2c", 0.25, 0.25, 0.6163]]}}, "notes_on_the_results": {"notes": ["The relaxed crystal is itself among the listed phases, one built by analogy with a form of NbGeSb.", "No lower state came from starting with parallel spins.", "Its electrons could fill whole bands, but these overlap the next by at least 0.92 eV."]}, "run_times": {"relaxation_and_ground_state": ["r²SCAN single point, 5 runs (6 atoms): from 4 s (294 k-points, light settings) to 13 s (294 k-points, spin-polarised, light settings) on 4 vCPUs, summing to 44 s.", "r²SCAN relaxation (6 atoms, 384 k-points, 4 steps): 23 s on 4 vCPUs (Intel Xeon).", "r²SCAN single point with band energies (6 atoms, 384 k-points, bands at 205 k-points): 11 s on 4 vCPUs (Intel Xeon).", "r²SCAN single point with density of states (6 atoms, 216 k-points, 1,728-point k-mesh for the density of states): 12 s on 4 vCPUs (Intel Xeon).", "r²SCAN+SOC single point with density of states (6 atoms, 216 k-points, 1,728-point k-mesh for the density of states): 17 s on 16 vCPUs (AMD EPYC).", "Together these used 11 vCPU-minutes."]}}